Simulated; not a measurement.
{"formula": "Cs2AuF6", "space_group": "C2/m", "property": "effective masses", "method": {"name": "r²SCAN without spin–orbit coupling or phonons, as the bare bands' conductivity masses, averaged over each edge's carriers at 300 K", "program": "The DFT code and BoltzTraP2 26.3.1"}, "notes": ["A carrier's mass is the harmonic mean over directions.", "The distance to the next band is the least at one k-point, among the states within 0.1 eV of the edge.", "Spin–orbit coupling on its heavy atoms can change the masses markedly.", "The moments are held in their order, which a real crystal may have lost at 300 K. Another order, even of nearly the same energy, can halve or double a heavy mass.", "Values are capped at 50 mₑ. A heavier mass is only rough, and the interpolation's noise can make it far too light.", "The remaining notes are on the crystal's structure and ground state.", "r²SCAN can choose the wrong magnetic order, or give one to a crystal that really has none."], "caution": "Some of these results are doubtful; see the notes after them.", "values": {"electron_mass_mₑ": 15, "electron_masses_by_direction_mₑ": {"along a": 7.6, "along b": 18, "along c": "over 50"}, "electron_density_of_states_mass_mₑ": 15, "effective_density_of_conduction_states_at_300_K_per_cm3": 1.5e+21, "distance_to_the_next_conduction_band_of_its_spin_eV": 0.0, "hole_mass_mₑ": "over 50", "hole_masses_by_direction_mₑ": {"at 12° from [101]": 50, "along b": "over 50", "at 30° from [10−1]": "over 50"}, "hole_density_of_states_mass_mₑ": 23, "effective_density_of_valence_states_at_300_K_per_cm3": 2.7e+21, "distance_to_the_next_valence_band_of_its_spin_eV": 1.27}, "structure": {"cell": {"a": 11.167, "b": 6.166, "c": 5.008, "beta": 89.84}, "sites": [["Cs", "4i", 0.3285, 0, 0.7084], ["Au", "2a", 0, 0, 0], ["F", "4i", 0.1686, 0, 0.2138], ["F", "8j", 0.0699, 0.2273, 0.7801]], "relaxed_in": "r²SCAN", "starting_structure": "a calculated one from the Alexandria database"}, "ground_state": {"method": "r²SCAN", "program": "dft", "energy_above_hull_meV_per_atom": 0, "magnetic_order": "antiferromagnetic"}, "notes_on_the_results": {"notes": ["Electrons: 7.61 mₑ along a, 18.5 along b and 88 along c, with a harmonic mean of 15.3. Their density-of-states mass, with all bands and valleys, is 15.3 mₑ. At the edge's own wavevector, the next band of its spin lies 0.14 eV higher. Among the states within 0.1 eV of the edge, that vertical distance falls to zero.", "Holes: 49.5 mₑ at 12° from [101], 57 along b and 110 at 30° from [10−1], with a harmonic mean of 64. Their density-of-states mass, with all bands and valleys, is 22.7 mₑ. At the edge's own wavevector, the next band of its spin lies 1.39 eV lower. Among the states within 0.1 eV of the edge, that vertical distance falls to about 1.27 eV.", "The gap of these bands, 1.25 eV, is well under HSE06's, 2.61, so their edges may be other states than the real ones, or have other shapes.", "The magnetic cell is twice as large as the crystal's primitive cell. That folds the bands, so the next band can be the same one, brought from another wavevector.", "The remaining notes are on the crystal's structure and ground state.", "Without a U, the gap in r²SCAN of a compound with moments on an open d shell can be several times too narrow."], "on_the_method": {"known_error": "We have no test on magnets or on bands as narrow as its electrons' and holes', whose masses depend strongly on the functional, and whose real carriers often hop as small polarons."}}, "run_times": {"this_property": ["r²SCAN single point with band energies, 6 runs (18 atoms, 120 k-points, spin-polarised): from 8 s (bands at 2 k-points) to 53 s (bands at 320 k-points) on 16 vCPUs, summing to 3.0 min.", "BoltzTraP2, band interpolation and Boltzmann transport (18 atoms, 8 bands, 241 irreducible k-points): 5 s on 4 vCPUs (AMD EPYC).", "Together these used 49 vCPU-minutes."]}}